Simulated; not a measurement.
{"formula": "YNbPd2Sn2", "space_group": "Pmn2_1", "property": "Seebeck coefficient against doping and temperature", "of": {"carriers": "holes"}, "method": {"name": "Boltzmann equation at a constant relaxation time, on r²SCAN's bands with spin–orbit coupling", "program": "The DFT code and BoltzTraP2 26.3.1", "known_error": "In our tests on 18 doped crystals with gaps under 1 eV in r²SCAN, it missed 76 measured coefficients by 24 μV/K in the median, and nine in ten by under 100. Our checks add no k-points between the lines that a note describes, so a value can occasionally be off by several times what they show, above all where many bands cross near an edge, as in a supercell."}, "notes": ["In an intermetallic compound of a transition metal, HSE06 can make the gap far too wide.", "The undoped values hang on the gap, and the coefficient above all on the assumption that electrons and holes have the same relaxation time. At 300 K they hold only for a perfect crystal, since a real one's defects can outnumber so few carriers.", "Each mass is that of one parabolic band with as many holes and the same conductivity or Seebeck coefficient. Those are of the holes alone, and count the undoped crystal's own among them.", "The values without an axis are for grains of all orientations side by side.", "While one sign of carrier conducts, the coefficient depends on how the relaxation time changes with energy, and not on its length. The second set of values has scattering in proportion to the density of states, which in doped crystals missed measurements by more, nearly always falling short, and sometimes had the wrong sign.", "Doping only moves the Fermi level in the static crystal's bands, which is crude at 10²¹ per cm³. Phonon drag and polarons are left out, and whether the crystal can be so doped or so heated isn't calculated.", "The remaining notes are on the crystal's structure and ground state.", "In an intermetallic compound, boride, carbide or silicide of a transition metal, the gap in r²SCAN can be too wide as well as too narrow."], "caution": "Some of these results are doubtful; see the notes after them.", "values": {"net_doping_per_cm3": [1e+18, 1e+19, 1e+20, 1e+21], "seebeck_coefficient_microvolt_per_K": {"300 K": [553, 358, 183, 71], "600 K": [17, 393, 284, 129], "900 K": [-59, 19, 292, 170]}, "seebeck_coefficient_with_scattering_by_density_of_states_microvolt_per_K": {"300 K": [461, 267, 104, 23], "600 K": [-68, 288, 195, 63], "900 K": [-112, -57, 193, 98]}, "seebeck_coefficient_by_axis_microvolt_per_K": {"a": {"300 K": [622, 424, 222, 68], "600 K": [62, 426, 306, 138], "900 K": [-14, 68, 321, 188]}, "b": {"300 K": [509, 314, 144, 57], "600 K": [166, 389, 247, 100], "900 K": [42, 111, 273, 134]}, "c": {"300 K": [551, 356, 180, 83], "600 K": [-97, 361, 287, 134], "900 K": [-138, -66, 270, 165]}}, "conductivity_over_relaxation_time_1e18_per_ohm_m_s": {"300 K": [0.026, 0.26, 2.4, 17], "600 K": [0.12, 0.23, 2.0, 16], "900 K": [0.88, 0.87, 1.8, 15]}, "conductivity_over_relaxation_time_by_axis_1e18_per_ohm_m_s": {"a": {"300 K": [0.021, 0.21, 2.4, 22], "600 K": [0.12, 0.26, 2.3, 21], "900 K": [1.0, 1.0, 2.3, 20]}, "b": {"300 K": [0.031, 0.3, 2.3, 11], "600 K": [0.075, 0.18, 1.5, 10], "900 K": [0.46, 0.48, 1.2, 8.4]}, "c": {"300 K": [0.027, 0.27, 2.5, 17], "600 K": [0.15, 0.24, 2.0, 17], "900 K": [1.2, 1.1, 2.0, 16]}}, "undoped_seebeck_coefficient_microvolt_per_K": {"300 K": -98, "600 K": -86, "900 K": -67}, "undoped_seebeck_coefficient_with_scattering_by_density_of_states_microvolt_per_K": {"300 K": -191, "600 K": -147, "900 K": -118}, "undoped_seebeck_coefficient_by_axis_microvolt_per_K": {"a": {"300 K": -145, "600 K": -45, "900 K": -23}, "b": {"300 K": 247, "600 K": 76, "900 K": 34}, "c": {"300 K": -282, "600 K": -192, "900 K": -145}}, "undoped_conductivity_over_relaxation_time_1e18_per_ohm_m_s": {"300 K": 0.0006, "600 K": 0.12, "900 K": 0.88}, "undoped_conductivity_over_relaxation_time_by_axis_1e18_per_ohm_m_s": {"a": {"300 K": 0.00051, "600 K": 0.12, "900 K": 1.0}, "b": {"300 K": 0.00049, "600 K": 0.072, "900 K": 0.46}, "c": {"300 K": 0.00079, "600 K": 0.16, "900 K": 1.2}}, "undoped_carriers_of_each_sign_per_cm3": {"300 K": 1e+16, "600 K": 2.4e+18, "900 K": 2.1e+19}, "fermi_level_below_the_valence_band_top_eV": {"300 K": [-0.1, -0.04, 0.04, 0.17], "600 K": [-0.21, -0.14, -0.02, 0.15], "900 K": [-0.23, -0.21, -0.1, 0.11]}, "conductivity_mass_in_electron_masses": {"300 K": [1.1, 1.1, 1.2, 1.7], "600 K": [1.4, 1.4, 1.4, 1.7], "900 K": [1.7, 1.7, 1.7, 1.9]}, "seebeck_mass_in_electron_masses": {"300 K": [1.6, 1.6, 1.8, 2.4], "600 K": [2.0, 2.0, 2.1, 2.5], "900 K": [2.3, 2.3, 2.3, 2.5]}, "highest_power_factor_over_relaxation_time_1e10_W_per_m_K2_s": {"300 K": 8.6, "600 K": 27, "900 K": 42}, "doping_at_that_power_factor_per_cm3": {"300 K": 2e+20, "600 K": 1e+21, "900 K": 1e+21}, "seebeck_coefficient_at_that_power_factor_microvolt_per_K": {"300 K": 130, "600 K": 129, "900 K": 170}, "gap_of_these_bands_eV": 0.42}, "structure": {"cell": {"a": 4.498, "b": 9.052, "c": 6.425}, "sites": [["Y", "2a", 0, 0.1219, 0], ["Nb", "2a", 0, 0.6238, 0.0054], ["Pd", "2a", 0, 0.3886, 0.2633], ["Pd", "2a", 0, 0.8554, 0.2385], ["Sn", "2a", 0, 0.1334, 0.4929], ["Sn", "2a", 0, 0.6206, 0.5158]], "relaxed_in": "r²SCAN", "starting_structure": "a calculated one from the Open Quantum Materials Database"}, "ground_state": {"method": "r²SCAN", "program": "dft", "energy_above_hull_meV_per_atom": 30, "magnetic_order": "none"}, "notes_on_the_results": {"notes": ["The undoped crystal's own electrons and holes change the coefficient by 10 μV/K or more up to 10¹⁹ per cm³ at 600 K and up to 10²⁰ at 900 K, and the second set's often at heavier doping and lower temperature too. Those values, of which some even have their sign reversed, hang on the gap, and on giving electrons and holes the same relaxation time. HSE06 gives these bands a gap of 0.54 eV.", "The bands have a gap of 0.42 eV, against a gap of 0.45 eV without spin–orbit coupling.", "Within 0.3 eV of their top, the valence bands have maxima at Γ (one valley), at the zone-boundary point k = (0, 0.5, 0) (one valley, 0.04 eV lower), at Γ (one valley, 0.09 eV lower) and at Γ (one valley, 0.20 eV lower). Here k is in the reciprocal axes of the conventional cell. Valleys with a barrier of under 15 meV between them count as one. Where two bands cross, the interpolation can make the crossing look like a valley.", "The sums count the calculated bands' states within 1.2 eV of the band edges, with BoltzTraP2's limit on the Fermi function's argument (fd._FD_XMAX) set to 60. For the second set, our script finds the mean squared velocity at each energy in bins of 0.005 meV, on up to eight randomly shifted k-meshes.", "BoltzTraP2 interpolated the bands from 756 k-points that symmetry leaves distinct, and misses further points near the edges by about 1 meV. The crystal's lattice planes lie up to 9.1 Å apart, so each k-point near a band edge was put on a line of 16 across the zone, at right angles to those planes. As a check, the sums were repeated with lines of half as many, and with a Fourier series that is smoother from one line to the next, each time with other random shifts. That changes the given tables of Seebeck coefficients and conductivities by 4% or less, with a coefficient's size taken as at least 86 μV/K and at most 500.", "The highest power factor is sought among the dopings of 10¹⁷ to 10²¹ per cm³ that give the coefficient the carriers' own sign, and leave the Fermi level within 0.5 eV of the gap. At 600 and 900 K it is still rising at one of those limits."]}, "run_times": {"this_property": ["r²SCAN+SOC single point with band energies, 3 runs (12 atoms, 80 k-points): from 59 s (bands at 112 k-points) to 1.7 min (bands at 68 k-points) on 16 vCPUs, summing to 4.3 min.", "r²SCAN+SOC single point with band energies, 3 runs (12 atoms, 80 k-points, bands at 194 k-points): 2.5 to 3.3 min each on 16 vCPUs (Intel Xeon), summing to 9.2 min.", "BoltzTraP2, band interpolation and Boltzmann transport, 3 runs (12 atoms, 30 bands): from 29 s to 36 s (both of those: 756 irreducible k-points) on 4 vCPUs (AMD EPYC), summing to 97 s.", "BoltzTraP2, band interpolation and search for valleys (12 atoms, 30 bands, 180 irreducible k-points): 3 s on 4 vCPUs (Intel Xeon).", "Together these used 3.7 vCPU-hours."]}}